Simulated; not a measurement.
{"formula": "Sr3Pt3Sn", "space_group": "Cmcm", "property": "plasma frequency and Fermi velocity", "method": {"name": "r²SCAN", "program": "The DFT code and BoltzTraP2 26.3.1", "known_error": "In our tests on 28 metals, its plasma frequencies missed the measured ones by 13% in the median and were mostly too high, most of all in the magnets Fe and FeSn, at 1.7 and 2.6 times the measured."}, "notes": ["BoltzTraP2 interpolated the bands from 1872 irreducible k-points. The sums over the Fermi surface are at 300 K, without spin–orbit coupling. The plasma frequency is Drude's, unscreened. All electrons are taken to have one mean free path λ, which isn't calculated. Correlations that make electrons heavier are left out."], "structure": {"cell": {"a": 4.482, "b": 11.138, "c": 14.557}, "sites": [["Sr", "4c", 0, -0.001, 0.25], ["Sr", "8f", 0, 0.2834, 0.1051], ["Pt", "4c", 0, 0.6923, 0.25], ["Pt", "8f", 0, 0.4233, 0.5889], ["Sn", "4a", 0, 0, 0]], "relaxed_in": "r²SCAN", "starting_structure": "a calculated one from the Alexandria database"}, "values": {"plasma_frequency_eV": 3.19, "rms_fermi_velocity_1e5_m_per_s": 4.09, "resistivity_times_mean_free_path_1e-16_ohm_m2": 22.4, "lowest_plasma_frequency_eV": 1.9, "highest_plasma_frequency_eV": 4.03, "resistivity_times_mean_free_path_along_best_axis_1e-16_ohm_m2": 15.8, "resistivity_times_mean_free_path_along_worst_axis_1e-16_ohm_m2": 47.2}, "ground_state": {"method": "r²SCAN", "program": "dft", "energy_above_hull_meV_per_atom": 54, "magnetic_order": "none"}, "notes_on_the_results": {"notes": ["The plasma frequency is 4.03 eV along a, 3.28 along c and 1.90 along b, with a root mean square of 3.19. On their own k-mesh, these sums have 0.60 states per eV and atom at the Fermi level.", "The resistivity times λ is 15.8 × 10⁻¹⁶ Ω m² along a, 20.1 along c and 47.2 along b, with a harmonic mean of 22.4."]}, "run_times": {"this_property": ["r²SCAN single point with band energies, 10 runs (14 atoms, 180 k-points): from 13 s (bands at 60 k-points) to 71 s (bands at 936 k-points) on 16 vCPUs (AMD EPYC), summing to 8.1 min.", "BoltzTraP2, band interpolation and Boltzmann transport, 5 runs (14 atoms, 8 bands): from 3 s (60 irreducible k-points) to 17 s (1,872 irreducible k-points) on 4 vCPUs (AMD EPYC), summing to 31 s.", "Together these used 2.2 vCPU-hours."]}}